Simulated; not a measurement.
{"formula": "Yb(OH)3", "space_group": "R-3", "property": "electric field gradients and quadrupole couplings", "method": {"name": "r²SCAN", "program": "dft", "known_error": "In our tests on 74 crystals, none a known magnet or with a U, 83 quadrupole couplings lay typically 10% from the measured ones, but small ones can be far off, and in four salts with nearly degenerate d orbitals Fe's Mössbauer splittings were mostly 1.6 to 3 times too large."}, "notes": ["The gradients are for atoms at rest. Vzz is the tensor's principal value of largest size. A coupling is the size of eQVzz/h, for the isotope's tabulated quadrupole moment Q (Stone, IAEA, INDC(NDS)-0833, 2021). A site's number counts its element's sites in the structure's order.", "Spin–orbit coupling is left out, which can move the gradients at and beside Yb. In our tests it moved some heavy elements' by next to nothing, and Bi's in Bi₂Se₃ by over half.", "The gradients are those of the magnetic state, whose order, uneven filling of the orbitals or slight distortion can give a site a gradient or an asymmetry that the structure's symmetry forbids. Where it makes a site's atoms differ, the largest is given. An NQR line leaves out the hyperfine field of that order, which would split it.", "Our tests had no ²H. Where water or a CH₃, NH₃ or NH₄ group turns, a measured coupling is an average, and can be far smaller.", "The remaining notes are on the crystal's structure and ground state.", "r²SCAN binds trivalent Yb too weakly, by about 0.6 eV for each Yb atom beyond its usual error, and divalent YbCl₂ by 0.4, in our tests against measurement. It also puts Yb's filled 4f levels too high, which narrows the gap of a compound of divalent Yb or closes it.", "Beside the open 4f shell of trivalent Ce, Eu or Yb, the gap in r²SCAN usually opens at the 4f levels, and was 4 to 8 times too narrow in our tests on five oxides.", "With spin–orbit coupling a gap in r²SCAN is usually too narrow, so it needn't be nearer the real one than the gap without.", "r²SCAN can choose the wrong magnetic order, or give one to a crystal that really has none."], "caution": "Some of these results are doubtful; see the notes after them.", "values": {"sites": {"Yb1": {"Vzz_1e21_V_per_m2": null}, "Yb2": {"Vzz_1e21_V_per_m2": null}, "O1": {"Vzz_1e21_V_per_m2": 10.6, "asymmetry": 0.07, "Vzz_axis": "towards a neighbouring H", "isotope": "17O", "quadrupole_coupling_size_MHz": 6.58, "highest_NQR_line_MHz": 1.97}, "O2": {"Vzz_1e21_V_per_m2": 9.83, "asymmetry": 0.06, "Vzz_axis": "towards a neighbouring H", "isotope": "17O", "quadrupole_coupling_size_MHz": 6.08, "highest_NQR_line_MHz": 1.82}, "H1": {"Vzz_1e21_V_per_m2": 3.5, "asymmetry": 0.02, "isotope": "2H", "quadrupole_coupling_size_MHz": 0.242, "highest_NQR_line_MHz": 0.183}, "H2": {"Vzz_1e21_V_per_m2": 3.32, "asymmetry": 0.03, "isotope": "2H", "quadrupole_coupling_size_MHz": 0.229, "highest_NQR_line_MHz": 0.174}}}, "structure": {"cell": {"a": 11.577, "c": 7.13}, "sites": [["Yb", "3a", 0, 0, 0], ["Yb", "9e", 0.5, 0, 0], ["O", "18f", 0.0035, 0.1669, 0.1658], ["O", "18f", 0.0505, 0.2666, 0.6026], ["H", "18f", 0.0364, 0.7939, 0.9155], ["H", "18f", 0.092, 0.2274, 0.6814]], "relaxed_in": "r²SCAN", "starting_structure": "a guess, made by putting other elements into another crystal's structure, and relaxing or resizing it with learned potentials"}, "ground_state": {"method": "r²SCAN", "program": "dft", "energy_above_hull_meV_per_atom": 0, "magnetic_order": "ferromagnetic", "kind_of_order_is_decided_in_this_method": false}, "notes_on_the_results": {"notes": ["In 10²¹ V/m², Vzz comes out as +11.0 (asymmetry 0.00) at Yb1 and −6.26 (asymmetry 0.67) at Yb2. That isn't given as a value, since the f shell may be partly filled, and this calculation can't be relied on for which of its orbitals are filled.", "By Löwdin's projections, O1's p orbital along the axis of Vzz holds 1.51 electrons, and the two across it 1.78 each on average; O2's p orbital along the axis of Vzz holds 1.51 electrons, and the two across it 1.78 each on average. These counts move charge from anions to cations, so they compare only between sites with like neighbours, and to about 0.03 electron. In our tests such counts followed large changes of a gradient, but not always those of about 10%.", "The remaining notes are on the crystal's structure and ground state.", "Learned potentials relaxed some other structures of this formula and put them higher, and DFT didn't calculate them, so one may still be lower.", "The magnetic order is undecided, since the lowest states are too close to rank with confidence.", "The gap depends on the order: in r²SCAN and on the same k-points, another state, with opposed spins and no net moment, has a gap that is 0.06 eV wider."]}, "run_times": {"this_property": ["r²SCAN single point with electric field gradients (28 atoms, 162 k-points, spin-polarised): 2.7 min on 16 vCPUs (Intel Xeon).", "r²SCAN single point (28 atoms, 162 k-points, spin-polarised): 2.8 min on 16 vCPUs (Intel Xeon).", "Together these used 87 vCPU-minutes."]}}